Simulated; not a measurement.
{"formula": "CdMn2O4", "space_group": "I4_1/amd", "property": "relaxed structure and formation energy", "method": {"name": "r²SCAN+U (U = 1.7 eV on Mn)", "program": "dft", "known_error": "On oxides and halides with a U in our tests, it missed measured formation enthalpies by 0.03 eV per atom and volumes by 1% on average. Its competing phases and elements may have used any of our builds. Put on one zero, their energies agreed within 0.13 meV per atom in nine of ten, but about one magnetic run in fifty ended in another state."}, "notes": ["A learned potential took the relaxation's first steps, and DFT finished it. No distortion of lower symmetry was looked for, except any that an order of spins or orbitals brings, so the crystal may be unstable against one.", "The hull is built from a list of measured and predicted phases of these elements, in the same method. Most of those were relaxed by a learned potential and then loosely by DFT, which in a few left the potential's cell as it was.", "The energies of the metals with a U, and of O₂, F₂ and Cl₂, each have a shift that is fitted to measured formation enthalpies.", "The formation energy is relative to hcp Cd, Mn's fitted energy and O₂'s fitted energy.", "In our tests on oxides, the gap in r²SCAN with a U missed measured ones by 0.5 eV on average, and was about as often too wide as too narrow.", "r²SCAN+U can choose the wrong magnetic order, or give one to a crystal that really has none."], "caution": "Some of these results are doubtful; see the notes after them.", "values": {"formation_energy_eV_per_atom": -1.851, "energy_above_hull_meV_per_atom": 0, "band_gap_eV": 1.48, "gap_is_direct": false, "least_direct_gap_eV": 1.59, "density_g_per_cm3": 5.66, "volume_Å3_per_atom": 12.0, "magnetic_order": "antiferromagnetic", "kind_of_order_is_decided_in_this_method": true, "net_moment_μB_per_formula_unit": 0.0, "dimensions_of_bonding": 3, "is_polar": false, "nearest_neighbours_Å": {"Mn–O": 1.94, "Cd–O": 2.16}, "neighbours": {"Cd": "4 O at 2.16 Å [CdO₄ tetrahedron, angles 100 to 114°]", "Mn": "6 O (4 at 1.94 and 2 at 2.32 Å) [MnO₆ octahedron, uneven bonds, angles 81 to 99°]", "O": "3 Mn (2 at 1.94 and 1 at 2.32 Å) and 1 Cd at 2.16 Å"}, "shortest_distances_of_other_pairs_Å": {"Mn–Mn": 2.92, "Cd–Mn": 3.49, "Cd–Cd": 3.82}, "lowest_mixture_of_other_formulas": [{"formula": "CdMn11O16", "space_group": "C222", "share_of_atoms": 0.571, "formation_energy_eV_per_atom": -2.007, "structure_is_by_analogy": true}, {"formula": "Cd2Mn3O8", "space_group": "C2/m", "share_of_atoms": 0.265, "formation_energy_eV_per_atom": -1.761, "structure_is_from": "the Materials Project"}, {"formula": "CdO", "space_group": "Fm-3m", "share_of_atoms": 0.163, "formation_energy_eV_per_atom": -1.331, "structure_is_from": "the Materials Project"}], "energy_above_that_mixture_meV_per_atom": -20}, "structure": {"origin_choice": 2, "cell": {"a": 5.837, "c": 9.866}, "sites": [["Cd", "4a", 0, 0.75, 0.125], ["Mn", "8d", 0, 0, 0.5], ["O", "16h", 0, 0.0335, 0.2656]], "relaxed_in": "r²SCAN+U (U = 1.7 eV on Mn)", "before_relaxation": {"source": "a calculated one from the Materials Project", "space_group": "I4_1/amd", "origin_choice": 2, "cell": {"a": 5.845, "c": 9.838}, "sites": [["Cd", "4a", 0, 0.75, 0.125], ["Mn", "8d", 0, 0, 0.5], ["O", "16h", 0, 0.034, 0.2662]]}}, "notes_on_the_results": {"notes": ["Through its 4 O, Cd shares corners with 12 Mn. Through its 6 O, Mn shares edges with 6 Mn, and corners with 6 Cd.", "Learned potentials relaxed some other structures of this formula and put them higher, and DFT didn't calculate them, so one may still be lower. The nearest is in space group Fd-3m, and is estimated to lie about 55 meV per atom higher.", "The relaxed crystal is itself among the listed phases, one from the Materials Project, and the Materials Project or the COD lists a sample in its space group.", "In its magnetic order, a distortion strains the crystal by up to 0.6%, which is averaged out in the structure that is given.", "Occupations of the d shells' natural orbitals, out of 1 for each spin, with U = 1.7 eV on Mn: Mn, majority 1.00 × 2, 0.99, 0.98, 0.47 and minority 0.25, 0.13, 0.09, 0.07, 0.06.", "The electrons with a U may settle in several states, and this is the lowest that a search found in this cell.", "The band gap is indirect, from a point near k = (0.29, 0.29, 0.4) to a point near k = (0.48, 0.48, 0.51). The least direct gap lies at a point near k = (0.47, 0.47, 0.47). Here k is in the reciprocal axes of the conventional cell."]}, "run_times": {"relaxation_and_ground_state": ["r²SCAN+U single point, 14 runs (spin-polarised): from 8 s (14 atoms, 32 k-points, light settings) to 22 s (28 atoms, 36 k-points, light settings) on 4 vCPUs (AMD EPYC), summing to 3.1 min.", "r²SCAN+U single point, 3 runs (spin-polarised): from 12 s to 15 s (both of those: 28 atoms, 54 k-points, light settings) on 16 vCPUs (AMD EPYC), summing to 40 s.", "r²SCAN+U search for the lowest filling of the orbitals, 2 runs (14 atoms, 16 k-points, spin-polarised, light settings): 7 to 16 s each on 4 vCPUs (AMD EPYC).", "r²SCAN+U relaxation, 2 runs (14 atoms, spin-polarised, 6 steps): 12 s (5×5×5 k-mesh) and 17 s (75 k-points) on 16 vCPUs (AMD EPYC).", "r²SCAN+U single point with band energies, 4 runs (14 atoms, 245 k-points, spin-polarised): from 14 s (bands at 10 k-points) to 25 s (bands at 96 k-points) on 16 vCPUs (AMD EPYC), summing to 82 s.", "Together these used 54 vCPU-minutes."]}}